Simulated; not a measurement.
{"formula": "SrNi2Fe(PO4)3", "space_group": "Imma", "property": "shifts of the vibrations at Γ with pressure", "method": {"name": "harmonic modes at Γ, from force constants by displacements in r²SCAN+U, in cells with 2% less and more volume, with the shape and atoms relaxed, in the same magnetic order", "program": "The DFT code, with our own scripts for the modes and their slopes", "known_error": "We haven't tested a magnet's slopes against measurement, but in 14 insulators without moments, half of 62 measured slopes, all under 10 cm⁻¹ per GPa, were met within 0.4."}, "notes": ["A Grüneisen parameter is −d ln ν/d ln V, and a slope is that times the frequency over the bulk modulus, both at zero pressure and 0 K.", "In our tests, two codes' Grüneisen parameters differed by up to 0.15 for lines above 170 cm⁻¹, and mostly by up to 0.4 for those from 90 to 150, and none under 90 was compared. For a line near 90 cm⁻¹ that pressure softens fast, they were −5.9 and −4.4.", "Polar modes are taken at their transverse frequencies.", "The magnetic order lowers the symmetry, and so splits some lines. Their means are given.", "The remaining notes are on the crystal's structure and ground state.", "In our tests on oxides, the gap in r²SCAN with a U missed measured ones by 0.5 eV on average, and was about as often too wide as too narrow.", "r²SCAN+U can choose the wrong magnetic order, or give one to a crystal that really has none."], "values": {"highest_mode_slope_cm-1_per_GPa": 4.5, "highest_mode_gruneisen_parameter": 0.49, "least_gruneisen_parameter_of_modes_from_50_cm-1": -0.4, "modes": [{"frequency_cm-1": 87, "symmetry": "B3g", "allowed_in": "Raman", "gruneisen_parameter": 1.1, "slope_cm-1_per_GPa": 0.8, "kinetic_energy_and_motion": "Sr 88%"}, {"frequency_cm-1": 95, "symmetry": "B1g", "allowed_in": "Raman", "gruneisen_parameter": -0.4, "slope_cm-1_per_GPa": -0.3, "kinetic_energy_and_motion": "O 42%, Ni 39%, P 20%; shifts PO₄ groups"}, {"frequency_cm-1": 103, "symmetry": "B2g", "allowed_in": "Raman", "gruneisen_parameter": 1.7, "slope_cm-1_per_GPa": 1.4, "kinetic_energy_and_motion": "Sr 73%"}, {"frequency_cm-1": 106, "symmetry": "B3u", "allowed_in": "infrared", "gruneisen_parameter": 2.5, "slope_cm-1_per_GPa": 2.2, "kinetic_energy_and_motion": "Sr 59%, Ni 23%"}, {"frequency_cm-1": 107, "symmetry": "B2u", "allowed_in": "infrared", "gruneisen_parameter": 1.6, "slope_cm-1_per_GPa": 1.4, "kinetic_energy_and_motion": "Sr 81%"}, {"frequency_cm-1": 111, "symmetry": "Ag", "allowed_in": "Raman", "gruneisen_parameter": 0.9, "slope_cm-1_per_GPa": 0.8, "kinetic_energy_and_motion": "Sr 74%, O 16%"}, {"frequency_cm-1": 129, "symmetry": "B3g", "allowed_in": "Raman", "gruneisen_parameter": -0.1, "slope_cm-1_per_GPa": -0.1, "kinetic_energy_and_motion": "Ni 54%, O 33%"}, {"frequency_cm-1": 134, "symmetry": "B1u", "allowed_in": "infrared", "gruneisen_parameter": 1.3, "slope_cm-1_per_GPa": 1.4, "kinetic_energy_and_motion": "Sr 65%"}, {"frequency_cm-1": 135, "symmetry": "B3u", "allowed_in": "infrared", "gruneisen_parameter": 1.7, "slope_cm-1_per_GPa": 1.9, "kinetic_energy_and_motion": "Ni 48%, Sr 23%, O 22%"}, {"frequency_cm-1": 141, "symmetry": "B2g", "allowed_in": "Raman", "gruneisen_parameter": 1.1, "slope_cm-1_per_GPa": 1.3, "kinetic_energy_and_motion": "O 40%, Sr 25%, Ni 19%"}, {"frequency_cm-1": 150, "symmetry": "B1u", "allowed_in": "infrared", "gruneisen_parameter": 1.5, "slope_cm-1_per_GPa": 1.8, "kinetic_energy_and_motion": "O 39%, Ni 29%, Fe 20%"}, {"frequency_cm-1": 151, "symmetry": "B1g", "allowed_in": "Raman", "gruneisen_parameter": 0.6, "slope_cm-1_per_GPa": 0.7, "kinetic_energy_and_motion": "O 53%, Ni 37%"}, {"frequency_cm-1": 153, "symmetry": "Au", "allowed_in": "neither Raman nor infrared", "gruneisen_parameter": -0.1, "slope_cm-1_per_GPa": -0.1, "kinetic_energy_and_motion": "O 46%, Ni 41%"}, {"frequency_cm-1": 159, "symmetry": "B3g", "allowed_in": "Raman", "gruneisen_parameter": 1.2, "slope_cm-1_per_GPa": 1.5, "kinetic_energy_and_motion": "Ni 50%, O 34%"}, {"frequency_cm-1": 165, "symmetry": "B1u", "allowed_in": "infrared", "gruneisen_parameter": 0.6, "slope_cm-1_per_GPa": 0.8, "kinetic_energy_and_motion": "Fe 34%, Ni 29%, O 24%"}, {"frequency_cm-1": 175, "symmetry": "B2u", "allowed_in": "infrared", "gruneisen_parameter": 0.36, "slope_cm-1_per_GPa": 0.5, "kinetic_energy_and_motion": "Fe 64%, O 16%"}, {"frequency_cm-1": 177, "symmetry": "B3u", "allowed_in": "infrared", "gruneisen_parameter": 0.77, "slope_cm-1_per_GPa": 1.1, "kinetic_energy_and_motion": "O 38%, P 27%, Ni 24%; shifts PO₄ groups"}, {"frequency_cm-1": 183, "symmetry": "B2u", "allowed_in": "infrared", "gruneisen_parameter": 0.1, "slope_cm-1_per_GPa": 0.1, "kinetic_energy_and_motion": "O 52%, Fe 44%"}, {"frequency_cm-1": 189, "symmetry": "B1g", "allowed_in": "Raman", "gruneisen_parameter": 0.69, "slope_cm-1_per_GPa": 1.1, "kinetic_energy_and_motion": "Ni 57%, O 36%"}, {"frequency_cm-1": 197, "symmetry": "Ag", "allowed_in": "Raman", "gruneisen_parameter": 1.17, "slope_cm-1_per_GPa": 1.9, "kinetic_energy_and_motion": "O 52%, P 20%, Ni 19%; shifts PO₄ groups"}, {"frequency_cm-1": 200, "symmetry": "B3g", "allowed_in": "Raman", "gruneisen_parameter": 0.52, "slope_cm-1_per_GPa": 0.8, "kinetic_energy_and_motion": "O 61%, Ni 29%"}, {"frequency_cm-1": 205, "symmetry": "B1u", "allowed_in": "infrared", "gruneisen_parameter": 2.35, "slope_cm-1_per_GPa": 4.0, "kinetic_energy_and_motion": "Ni 35%, O 30%, Fe 26%"}, {"frequency_cm-1": 224, "symmetry": "Au", "allowed_in": "neither Raman nor infrared", "gruneisen_parameter": 0.17, "slope_cm-1_per_GPa": 0.3, "kinetic_energy_and_motion": "O 65%, Fe 17%"}, {"frequency_cm-1": 225, "symmetry": "B2g", "allowed_in": "Raman", "gruneisen_parameter": 0.99, "slope_cm-1_per_GPa": 1.9, "kinetic_energy_and_motion": "O 82%; turns PO₄ groups"}, {"frequency_cm-1": 226, "symmetry": "B3u", "allowed_in": "infrared", "gruneisen_parameter": 1.46, "slope_cm-1_per_GPa": 2.7, "kinetic_energy_and_motion": "O 72%; turns PO₄ groups"}, {"frequency_cm-1": 226, "symmetry": "B1g", "allowed_in": "Raman", "gruneisen_parameter": 0.04, "slope_cm-1_per_GPa": 0.1, "kinetic_energy_and_motion": "O 81%, Ni 16%; turns PO₄ groups"}, {"frequency_cm-1": 232, "symmetry": "B3u", "allowed_in": "infrared", "gruneisen_parameter": 0.05, "slope_cm-1_per_GPa": 0.1, "kinetic_energy_and_motion": "O 58%, Fe 25%"}, {"frequency_cm-1": 236, "symmetry": "B1u", "allowed_in": "infrared", "gruneisen_parameter": 1.03, "slope_cm-1_per_GPa": 2.0, "kinetic_energy_and_motion": "O 43%, Fe 38%"}, {"frequency_cm-1": 238, "symmetry": "B3g", "allowed_in": "Raman", "gruneisen_parameter": 1.22, "slope_cm-1_per_GPa": 2.4, "kinetic_energy_and_motion": "O 64%, Ni 21%"}, {"frequency_cm-1": 240, "symmetry": "Ag", "allowed_in": "Raman", "gruneisen_parameter": 1.86, "slope_cm-1_per_GPa": 3.7, "kinetic_energy_and_motion": "O 53%, P 22%, Sr 16%; shifts PO₄ groups"}, {"frequency_cm-1": 241, "symmetry": "B3u", "allowed_in": "infrared", "gruneisen_parameter": 0.93, "slope_cm-1_per_GPa": 1.9, "kinetic_energy_and_motion": "O 75%"}, {"frequency_cm-1": 242, "symmetry": "B2g", "allowed_in": "Raman", "gruneisen_parameter": 0.65, "slope_cm-1_per_GPa": 1.3, "kinetic_energy_and_motion": "O 93%; turns PO₄ groups"}, {"frequency_cm-1": 245, "symmetry": "B1u", "allowed_in": "infrared", "gruneisen_parameter": 1.3, "slope_cm-1_per_GPa": 2.6, "kinetic_energy_and_motion": "O 48%, P 16%, Ni 16%"}, {"frequency_cm-1": 250, "symmetry": "Au", "allowed_in": "neither Raman nor infrared", "gruneisen_parameter": 0.67, "slope_cm-1_per_GPa": 1.4, "kinetic_energy_and_motion": "O 85%; turns PO₄ groups"}, {"frequency_cm-1": 257, "symmetry": "B1g", "allowed_in": "Raman", "gruneisen_parameter": 3.89, "slope_cm-1_per_GPa": 8.3, "kinetic_energy_and_motion": "O 55%, Ni 29%, P 16%; stretches Ni–O"}, {"frequency_cm-1": 257, "symmetry": "B2u", "allowed_in": "infrared", "gruneisen_parameter": 1.3, "slope_cm-1_per_GPa": 2.8, "kinetic_energy_and_motion": "O 74%; turns PO₄ groups"}, {"frequency_cm-1": 264, "symmetry": "Ag", "allowed_in": "Raman", "gruneisen_parameter": 0.72, "slope_cm-1_per_GPa": 1.6, "kinetic_energy_and_motion": "O 85%; turns PO₄ groups"}, {"frequency_cm-1": 272, "symmetry": "B3g", "allowed_in": "Raman", "gruneisen_parameter": 2.88, "slope_cm-1_per_GPa": 6.5, "kinetic_energy_and_motion": "O 66%, P 28%; shifts PO₄ groups"}, {"frequency_cm-1": 273, "symmetry": "B1g", "allowed_in": "Raman", "gruneisen_parameter": 1.18, "slope_cm-1_per_GPa": 2.7, "kinetic_energy_and_motion": "O 84%; turns PO₄ groups"}, {"frequency_cm-1": 279, "symmetry": "B1u", "allowed_in": "infrared", "gruneisen_parameter": 1.51, "slope_cm-1_per_GPa": 3.5, "kinetic_energy_and_motion": "O 57%, Ni 25%"}, {"frequency_cm-1": 284, "symmetry": "B3g", "allowed_in": "Raman", "gruneisen_parameter": 2.36, "slope_cm-1_per_GPa": 5.5, "kinetic_energy_and_motion": "O 62%, Ni 22%, P 16%; stretches Ni–O"}, {"frequency_cm-1": 284, "symmetry": "B3u", "allowed_in": "infrared", "gruneisen_parameter": 2.56, "slope_cm-1_per_GPa": 6.0, "kinetic_energy_and_motion": "O 62%, Ni 28%; stretches Ni–O"}, {"frequency_cm-1": 287, "symmetry": "B2g", "allowed_in": "Raman", "gruneisen_parameter": 1.27, "slope_cm-1_per_GPa": 3.0, "kinetic_energy_and_motion": "O 73%, P 23%; shifts PO₄ groups"}, {"frequency_cm-1": 288, "symmetry": "B2u", "allowed_in": "infrared", "gruneisen_parameter": 2.44, "slope_cm-1_per_GPa": 5.8, "kinetic_energy_and_motion": "O 64%, Fe 17%, P 15%; shifts PO₄ groups"}, {"frequency_cm-1": 291, "symmetry": "Au", "allowed_in": "neither Raman nor infrared", "gruneisen_parameter": 0.91, "slope_cm-1_per_GPa": 2.2, "kinetic_energy_and_motion": "O 58%, Ni 35%"}, {"frequency_cm-1": 292, "symmetry": "B3g", "allowed_in": "Raman", "gruneisen_parameter": 2.41, "slope_cm-1_per_GPa": 5.8, "kinetic_energy_and_motion": "O 79%; turns PO₄ groups"}, {"frequency_cm-1": 293, "symmetry": "B1u", "allowed_in": "infrared", "gruneisen_parameter": 2.47, "slope_cm-1_per_GPa": 6.0, "kinetic_energy_and_motion": "O 46%, Ni 27%, Fe 20%; stretches Ni–O"}, {"frequency_cm-1": 302, "symmetry": "Ag", "allowed_in": "Raman", "gruneisen_parameter": 1.27, "slope_cm-1_per_GPa": 3.2, "kinetic_energy_and_motion": "Ni 54%, O 36%"}, {"frequency_cm-1": 304, "symmetry": "B2u", "allowed_in": "infrared", "gruneisen_parameter": 1.51, "slope_cm-1_per_GPa": 3.8, "kinetic_energy_and_motion": "O 59%, Fe 36%"}, {"frequency_cm-1": 308, "symmetry": "B3u", "allowed_in": "infrared", "gruneisen_parameter": 2.34, "slope_cm-1_per_GPa": 6.0, "kinetic_energy_and_motion": "O 58%, Ni 23%; stretches Ni–O"}, {"frequency_cm-1": 312, "symmetry": "Au", "allowed_in": "neither Raman nor infrared", "gruneisen_parameter": 0.88, "slope_cm-1_per_GPa": 2.3, "kinetic_energy_and_motion": "Fe 65%, O 34%"}, {"frequency_cm-1": 319, "symmetry": "B2u", "allowed_in": "infrared", "gruneisen_parameter": 1.71, "slope_cm-1_per_GPa": 4.5, "kinetic_energy_and_motion": "O 47%, Ni 36%; stretches Ni–O"}, {"frequency_cm-1": 325, "symmetry": "B2g", "allowed_in": "Raman", "gruneisen_parameter": 1.35, "slope_cm-1_per_GPa": 3.6, "kinetic_energy_and_motion": "Ni 48%, O 47%"}, {"frequency_cm-1": 374, "symmetry": "B1g", "allowed_in": "Raman", "gruneisen_parameter": 1.86, "slope_cm-1_per_GPa": 5.8, "kinetic_energy_and_motion": "O 82%; turns PO₄ groups"}, {"frequency_cm-1": 383, "symmetry": "B2g", "allowed_in": "Raman", "gruneisen_parameter": 0.54, "slope_cm-1_per_GPa": 1.7, "kinetic_energy_and_motion": "O 90%; bends PO₄ groups"}, {"frequency_cm-1": 401, "symmetry": "B2u", "allowed_in": "infrared", "gruneisen_parameter": 0.46, "slope_cm-1_per_GPa": 1.5, "kinetic_energy_and_motion": "O 86%; bends PO₄ groups"}, {"frequency_cm-1": 416, "symmetry": "B1u", "allowed_in": "infrared", "gruneisen_parameter": 1.84, "slope_cm-1_per_GPa": 6.3, "kinetic_energy_and_motion": "O 70%; stretches Fe–O and Ni–O"}, {"frequency_cm-1": 425, "symmetry": "B3u", "allowed_in": "infrared", "gruneisen_parameter": 1.74, "slope_cm-1_per_GPa": 6.1, "kinetic_energy_and_motion": "O 70%, Fe 19%; stretches Fe–O and Ni–O"}, {"frequency_cm-1": 433, "symmetry": "B3g", "allowed_in": "Raman", "gruneisen_parameter": 1.37, "slope_cm-1_per_GPa": 4.9, "kinetic_energy_and_motion": "O 78%, P 20%; turns PO₄ groups"}, {"frequency_cm-1": 436, "symmetry": "Au", "allowed_in": "neither Raman nor infrared", "gruneisen_parameter": 0.55, "slope_cm-1_per_GPa": 2.0, "kinetic_energy_and_motion": "O 94%; bends PO₄ groups"}, {"frequency_cm-1": 443, "symmetry": "B1g", "allowed_in": "Raman", "gruneisen_parameter": 0.61, "slope_cm-1_per_GPa": 2.2, "kinetic_energy_and_motion": "O 98%; bends PO₄ groups"}, {"frequency_cm-1": 447, "symmetry": "Ag", "allowed_in": "Raman", "gruneisen_parameter": 0.51, "slope_cm-1_per_GPa": 1.9, "kinetic_energy_and_motion": "O 98%; bends PO₄ groups"}, {"frequency_cm-1": 462, "symmetry": "Au", "allowed_in": "neither Raman nor infrared", "gruneisen_parameter": 0.53, "slope_cm-1_per_GPa": 2.0, "kinetic_energy_and_motion": "O 95%; bends PO₄ groups"}, {"frequency_cm-1": 463, "symmetry": "Ag", "allowed_in": "Raman", "gruneisen_parameter": 0.86, "slope_cm-1_per_GPa": 3.3, "kinetic_energy_and_motion": "O 97%; bends PO₄ groups"}, {"frequency_cm-1": 465, "symmetry": "B1u", "allowed_in": "infrared", "gruneisen_parameter": 1.06, "slope_cm-1_per_GPa": 4.1, "kinetic_energy_and_motion": "O 97%; bends PO₄ groups"}, {"frequency_cm-1": 484, "symmetry": "B2u", "allowed_in": "infrared", "gruneisen_parameter": 0.75, "slope_cm-1_per_GPa": 3.0, "kinetic_energy_and_motion": "O 86%; bends PO₄ groups"}, {"frequency_cm-1": 485, "symmetry": "Au", "allowed_in": "neither Raman nor infrared", "gruneisen_parameter": 0.78, "slope_cm-1_per_GPa": 3.1, "kinetic_energy_and_motion": "O 92%; bends PO₄ groups"}, {"frequency_cm-1": 492, "symmetry": "Ag", "allowed_in": "Raman", "gruneisen_parameter": 0.8, "slope_cm-1_per_GPa": 3.3, "kinetic_energy_and_motion": "O 96%; bends PO₄ groups"}, {"frequency_cm-1": 495, "symmetry": "B2g", "allowed_in": "Raman", "gruneisen_parameter": 0.81, "slope_cm-1_per_GPa": 3.3, "kinetic_energy_and_motion": "O 92%; bends PO₄ groups"}, {"frequency_cm-1": 513, "symmetry": "B1g", "allowed_in": "Raman", "gruneisen_parameter": 0.35, "slope_cm-1_per_GPa": 1.5, "kinetic_energy_and_motion": "O 77%, P 23%; bends PO₄ groups"}, {"frequency_cm-1": 521, "symmetry": "B1u", "allowed_in": "infrared", "gruneisen_parameter": 0.47, "slope_cm-1_per_GPa": 2.0, "kinetic_energy_and_motion": "O 76%, P 21%; bends PO₄ groups"}, {"frequency_cm-1": 532, "symmetry": "B3u", "allowed_in": "infrared", "gruneisen_parameter": 0.07, "slope_cm-1_per_GPa": 0.3, "kinetic_energy_and_motion": "O 68%, P 30%; bends PO₄ groups"}, {"frequency_cm-1": 538, "symmetry": "B2g", "allowed_in": "Raman", "gruneisen_parameter": 0.15, "slope_cm-1_per_GPa": 0.7, "kinetic_energy_and_motion": "O 69%, P 29%; bends PO₄ groups"}, {"frequency_cm-1": 557, "symmetry": "B1g", "allowed_in": "Raman", "gruneisen_parameter": 0.26, "slope_cm-1_per_GPa": 1.2, "kinetic_energy_and_motion": "O 75%, P 24%; bends PO₄ groups"}, {"frequency_cm-1": 557, "symmetry": "B3g", "allowed_in": "Raman", "gruneisen_parameter": 0.22, "slope_cm-1_per_GPa": 1.0, "kinetic_energy_and_motion": "O 84%, P 16%; bends PO₄ groups"}, {"frequency_cm-1": 562, "symmetry": "B3u", "allowed_in": "infrared", "gruneisen_parameter": 0.23, "slope_cm-1_per_GPa": 1.1, "kinetic_energy_and_motion": "O 83%; bends PO₄ groups"}, {"frequency_cm-1": 576, "symmetry": "B1u", "allowed_in": "infrared", "gruneisen_parameter": 0.3, "slope_cm-1_per_GPa": 1.4, "kinetic_energy_and_motion": "O 71%, P 26%; bends PO₄ groups"}, {"frequency_cm-1": 579, "symmetry": "B3g", "allowed_in": "Raman", "gruneisen_parameter": 0.4, "slope_cm-1_per_GPa": 1.9, "kinetic_energy_and_motion": "O 79%, P 20%; bends PO₄ groups"}, {"frequency_cm-1": 581, "symmetry": "B3u", "allowed_in": "infrared", "gruneisen_parameter": 0.53, "slope_cm-1_per_GPa": 2.5, "kinetic_energy_and_motion": "O 73%, P 21%; bends PO₄ groups"}, {"frequency_cm-1": 590, "symmetry": "B3g", "allowed_in": "Raman", "gruneisen_parameter": 0.36, "slope_cm-1_per_GPa": 1.7, "kinetic_energy_and_motion": "O 80%, P 19%; bends PO₄ groups"}, {"frequency_cm-1": 597, "symmetry": "B2u", "allowed_in": "infrared", "gruneisen_parameter": 0.42, "slope_cm-1_per_GPa": 2.1, "kinetic_energy_and_motion": "O 77%, P 21%; bends PO₄ groups"}, {"frequency_cm-1": 617, "symmetry": "Ag", "allowed_in": "Raman", "gruneisen_parameter": 0.64, "slope_cm-1_per_GPa": 3.3, "kinetic_energy_and_motion": "O 71%, P 28%; bends PO₄ groups"}, {"frequency_cm-1": 619, "symmetry": "B1u", "allowed_in": "infrared", "gruneisen_parameter": 0.7, "slope_cm-1_per_GPa": 3.6, "kinetic_energy_and_motion": "O 73%, P 24%; bends PO₄ groups"}, {"frequency_cm-1": 640, "symmetry": "B2g", "allowed_in": "Raman", "gruneisen_parameter": 0.67, "slope_cm-1_per_GPa": 3.5, "kinetic_energy_and_motion": "O 83%, P 16%; bends PO₄ groups"}, {"frequency_cm-1": 650, "symmetry": "B2u", "allowed_in": "infrared", "gruneisen_parameter": 0.71, "slope_cm-1_per_GPa": 3.8, "kinetic_energy_and_motion": "O 81%, P 15%; bends PO₄ groups"}, {"frequency_cm-1": 650, "symmetry": "Ag", "allowed_in": "Raman", "gruneisen_parameter": 0.63, "slope_cm-1_per_GPa": 3.4, "kinetic_energy_and_motion": "O 77%, P 23%; bends PO₄ groups"}, {"frequency_cm-1": 662, "symmetry": "Au", "allowed_in": "neither Raman nor infrared", "gruneisen_parameter": 0.68, "slope_cm-1_per_GPa": 3.7, "kinetic_energy_and_motion": "O 71%, P 23%; bends PO₄ groups"}, {"frequency_cm-1": 865, "symmetry": "B1g", "allowed_in": "Raman", "gruneisen_parameter": 0.56, "slope_cm-1_per_GPa": 4.0, "kinetic_energy_and_motion": "O 61%, P 39%; stretches P–O antisymmetrically"}, {"frequency_cm-1": 875, "symmetry": "B3u", "allowed_in": "infrared", "gruneisen_parameter": 0.5, "slope_cm-1_per_GPa": 3.6, "kinetic_energy_and_motion": "O 58%, P 42%; stretches P–O antisymmetrically"}, {"frequency_cm-1": 885, "symmetry": "B1u", "allowed_in": "infrared", "gruneisen_parameter": 0.57, "slope_cm-1_per_GPa": 4.2, "kinetic_energy_and_motion": "O 62%, P 38%; stretches P–O antisymmetrically"}, {"frequency_cm-1": 924, "symmetry": "B2g", "allowed_in": "Raman", "gruneisen_parameter": 0.53, "slope_cm-1_per_GPa": 4.1, "kinetic_energy_and_motion": "O 92%; stretches P–O"}, {"frequency_cm-1": 928, "symmetry": "Au", "allowed_in": "neither Raman nor infrared", "gruneisen_parameter": 0.53, "slope_cm-1_per_GPa": 4.1, "kinetic_energy_and_motion": "O 91%; stretches P–O"}, {"frequency_cm-1": 930, "symmetry": "B2u", "allowed_in": "infrared", "gruneisen_parameter": 0.57, "slope_cm-1_per_GPa": 4.4, "kinetic_energy_and_motion": "O 93%; stretches P–O"}, {"frequency_cm-1": 948, "symmetry": "Ag", "allowed_in": "Raman", "gruneisen_parameter": 0.55, "slope_cm-1_per_GPa": 4.3, "kinetic_energy_and_motion": "O 98%; stretches P–O symmetrically"}, {"frequency_cm-1": 952, "symmetry": "B3g", "allowed_in": "Raman", "gruneisen_parameter": 0.53, "slope_cm-1_per_GPa": 4.2, "kinetic_energy_and_motion": "O 63%, P 37%; stretches P–O antisymmetrically"}, {"frequency_cm-1": 962, "symmetry": "B1u", "allowed_in": "infrared", "gruneisen_parameter": 0.71, "slope_cm-1_per_GPa": 5.6, "kinetic_energy_and_motion": "O 96%; stretches P–O symmetrically"}, {"frequency_cm-1": 973, "symmetry": "Ag", "allowed_in": "Raman", "gruneisen_parameter": 0.68, "slope_cm-1_per_GPa": 5.5, "kinetic_energy_and_motion": "O 98%; stretches P–O symmetrically"}, {"frequency_cm-1": 977, "symmetry": "B3u", "allowed_in": "infrared", "gruneisen_parameter": 0.76, "slope_cm-1_per_GPa": 6.2, "kinetic_energy_and_motion": "O 59%, P 41%; stretches P–O antisymmetrically"}, {"frequency_cm-1": 997, "symmetry": "B2g", "allowed_in": "Raman", "gruneisen_parameter": 0.68, "slope_cm-1_per_GPa": 5.6, "kinetic_energy_and_motion": "O 65%, P 35%; stretches P–O antisymmetrically"}, {"frequency_cm-1": 1024, "symmetry": "Au", "allowed_in": "neither Raman nor infrared", "gruneisen_parameter": 0.61, "slope_cm-1_per_GPa": 5.2, "kinetic_energy_and_motion": "O 70%, P 30%; stretches P–O antisymmetrically"}, {"frequency_cm-1": 1039, "symmetry": "Ag", "allowed_in": "Raman", "gruneisen_parameter": 0.64, "slope_cm-1_per_GPa": 5.5, "kinetic_energy_and_motion": "O 61%, P 39%; stretches P–O antisymmetrically"}, {"frequency_cm-1": 1046, "symmetry": "B1u", "allowed_in": "infrared", "gruneisen_parameter": 0.69, "slope_cm-1_per_GPa": 6.0, "kinetic_energy_and_motion": "O 61%, P 38%; stretches P–O antisymmetrically"}, {"frequency_cm-1": 1049, "symmetry": "B2u", "allowed_in": "infrared", "gruneisen_parameter": 0.59, "slope_cm-1_per_GPa": 5.1, "kinetic_energy_and_motion": "O 66%, P 34%; stretches P–O antisymmetrically"}, {"frequency_cm-1": 1070, "symmetry": "B2u", "allowed_in": "infrared", "gruneisen_parameter": 0.5, "slope_cm-1_per_GPa": 4.5, "kinetic_energy_and_motion": "O 56%, P 44%; stretches P–O antisymmetrically"}, {"frequency_cm-1": 1084, "symmetry": "B1g", "allowed_in": "Raman", "gruneisen_parameter": 0.51, "slope_cm-1_per_GPa": 4.5, "kinetic_energy_and_motion": "O 57%, P 43%; stretches P–O antisymmetrically"}, {"frequency_cm-1": 1092, "symmetry": "Ag", "allowed_in": "Raman", "gruneisen_parameter": 0.63, "slope_cm-1_per_GPa": 5.7, "kinetic_energy_and_motion": "O 63%, P 36%; stretches P–O antisymmetrically"}, {"frequency_cm-1": 1094, "symmetry": "B3g", "allowed_in": "Raman", "gruneisen_parameter": 0.48, "slope_cm-1_per_GPa": 4.3, "kinetic_energy_and_motion": "O 55%, P 45%; stretches P–O antisymmetrically"}, {"frequency_cm-1": 1097, "symmetry": "B2g", "allowed_in": "Raman", "gruneisen_parameter": 0.6, "slope_cm-1_per_GPa": 5.5, "kinetic_energy_and_motion": "O 62%, P 38%; stretches P–O antisymmetrically"}, {"frequency_cm-1": 1107, "symmetry": "B3u", "allowed_in": "infrared", "gruneisen_parameter": 0.5, "slope_cm-1_per_GPa": 4.6, "kinetic_energy_and_motion": "O 55%, P 45%; stretches P–O antisymmetrically"}, {"frequency_cm-1": 1109, "symmetry": "B1u", "allowed_in": "infrared", "gruneisen_parameter": 0.51, "slope_cm-1_per_GPa": 4.7, "kinetic_energy_and_motion": "O 57%, P 43%; stretches P–O antisymmetrically"}, {"frequency_cm-1": 1114, "symmetry": "B3g", "allowed_in": "Raman", "gruneisen_parameter": 0.49, "slope_cm-1_per_GPa": 4.5, "kinetic_energy_and_motion": "O 59%, P 41%; stretches P–O antisymmetrically"}], "bulk_modulus_GPa": 121, "percent_change_of_axes_for_1_percent_of_volume": {"a": 0.29, "b": 0.34, "c": 0.38}}, "structure": {"cell": {"a": 10.401, "b": 13.163, "c": 6.519}, "sites": [["Sr", "4e", 0, 0.25, 0.4086], ["Ni", "8g", 0.25, 0.6335, 0.25], ["Fe", "4a", 0, 0, 0], ["P", "4e", 0, 0.25, 0.9135], ["P", "8g", 0.25, 0.0714, 0.25], ["O", "8h", 0, 0.1558, 0.0505], ["O", "8i", 0.118, 0.25, 0.7682], ["O", "16j", 0.1383, 0.0066, 0.7935], ["O", "16j", 0.2112, 0.1356, 0.4339]], "relaxed_in": "r²SCAN+U (U = 2.4 eV on Ni and 2.5 eV on Fe)", "starting_structure": "a calculated one from the Materials Project"}, "ground_state": {"method": "r²SCAN+U", "program": "dft", "energy_above_hull_meV_per_atom": 0, "magnetic_order": "antiferromagnetic"}, "notes_on_the_results": {"notes": ["A separate calculation of its harmonic spectrum, by frozen waves, found no imaginary mode at its own wavevectors."]}, "run_times": {"this_property": ["r²SCAN+U relaxation in a fixed cell, 6 runs (76 atoms, 54 k-points, spin-polarised): from 2.5 min (2 steps) to 5.9 min (5 steps) on 16 vCPUs (AMD EPYC), summing to 23 min.", "r²SCAN+U finite-difference Γ-point phonons with their ground state, 3 runs (76 atoms, 16 k-points, spin-polarised): 45 to 70 min each on 16 vCPUs (Intel Xeon), summing to 3.1 h.", "Together these used 55 vCPU-hours."]}}